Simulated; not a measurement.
{"formula": "C14H16N2O6S2", "space_group": "P2_1/c", "property": "orbital make-up of the electronic states", "method": {"name": "r²SCAN+rVV10, with Löwdin's projections of the states", "program": "our DFT code", "known_error": "In our tests on 61 crystals, our DFT code and VASP agreed within 0.05 eV on a centre and 1 point on a share nine times in ten, but another choice of orbitals often changes a share by 10 to 60% of itself, and typically moves a centre by 0.1 eV, or by 0.3 for an early metal's d and 0.7 for a metal's p."}, "notes": ["Our DFT code projects the states on free atoms' orbitals, made orthogonal by Löwdin's method, and our own script averages over energy, so counts and shares are approximate.", "A shell's centre is the mean energy of the middle 80% of its filled states, over all its element's atoms, and its marks are the means around their 10% and 90% points. Its count includes its share of the bonds, so a formally empty shell has one too.", "Energies are from the valence-band top, and states are counted down to −12 eV. A shell may have gaps between its marks, so its centre is a mean and needn't be a level. Weight in a distant band can pull a mark far out, and the centre too.", "The shares of the highest filled and the lowest empty state are means over any states that are degenerate with them. Those within 0.3 eV can differ, since a flatter band nearby can outweigh that state.", "The rest of the states lies in shells that aren't named, such as most elements' outer s, or in no orbital, as between the atoms.", "The remaining notes are on the crystal's structure and ground state.", "In a crystal of molecules, the gap in r²SCAN+rVV10 was typically 35 to 45% narrower than by G₀W₀ in our tests."], "caution": "Some of these results are doubtful; see the notes after them.", "structure": {"cell": {"a": 12.215, "b": 5.24, "c": 13.694, "beta": 115.87}, "sites": [["C", "4e", 0.0383, 0.0765, 0.4251], ["C", "4e", 0.0522, 0.7221, 0.0669], ["C", "4e", 0.0885, 0.6383, 0.9894], ["C", "4e", 0.1008, 0.1117, 0.3538], ["C", "4e", 0.1842, 0.7414, 0.9603], ["C", "4e", 0.2925, 0.1761, 0.6905], ["C", "4e", 0.4535, 0.1921, 0.9008], ["H", "4e", 0.0922, 0.6131, 0.6181], ["H", "4e", 0.2463, 0.6025, 0.8458], ["H", "4e", 0.2226, 0.1637, 0.7198], ["H", "4e", 0.2577, 0.2345, 0.1109], ["H", "4e", 0.3309, -0.0123, 0.6914], ["H", "4e", 0.374, 0.1642, 0.9166], ["H", "4e", 0.4862, 0.0083, 0.8871], ["H", "4e", 0.4739, 0.7082, 0.0325], ["O", "4e", 0.084, 0.2234, 0.7867], ["O", "4e", 0.2496, 0.5746, 0.4985], ["O", "4e", 0.3512, 0.6179, 0.7958], ["N", "4e", 0.1864, 0.5821, 0.8809], ["S", "4e", 0.4117, 0.1216, 0.2803]], "relaxed_in": "r²SCAN+rVV10", "starting_structure": "a measured one from the Crystallography Open Database"}, "values": {"filled_shells": {"C 2p": {"electrons_per_atom": 2.6, "centre_eV": -5.12, "lower_mark_eV": -8.7, "upper_mark_eV": -1.7}, "H 1s": {"electrons_per_atom": 0.6, "centre_eV": -5.43, "lower_mark_eV": -9.2, "upper_mark_eV": -3.2}, "O 2p": {"electrons_per_atom": 4.7, "centre_eV": -3.19, "lower_mark_eV": -6.6, "upper_mark_eV": -0.6}, "N 2p": {"electrons_per_atom": 3.7, "centre_eV": -5.57, "lower_mark_eV": -10.4, "upper_mark_eV": -1.1}, "S 3p": {"electrons_per_atom": 2.7, "centre_eV": -4.22, "lower_mark_eV": -6.3, "upper_mark_eV": -0.1}}, "shares_within_0.3_eV_of_the_valence_band_top_percent": {"O 2p": 49, "S 3p": 24, "C 2p": 11, "H 1s": 4, "N 2p": 2, "the rest": 10}, "shares_within_0.3_eV_of_the_conduction_band_bottom_percent": {"C 2p": 68, "O 2p": 29, "the rest": 2}, "shares_of_the_highest_filled_state_percent": {"O 2p": 46, "S 3p": 24, "C 2p": 14, "H 1s": 3, "N 2p": 2, "the rest": 9}, "shares_of_the_lowest_empty_state_percent": {"C 2p": 67, "O 2p": 30, "the rest": 2}}, "ground_state": {"method": "r²SCAN+rVV10", "program": "our DFT code", "energy_above_hull_meV_per_atom": 209, "magnetic_order": "none"}, "notes_on_the_results": {"notes": ["What a shell has below the lowest energy that is counted, as in the 2s bands of N, O and F, is left out, so its count can be short. That limit may run through a band here, so the marks and centres of N 2p may depend on it.", "The remaining notes are on the crystal's structure and ground state.", "Its volume ends 5% smaller than in the measured structure from which it began. The calculation leaves out thermal and zero-point expansion."]}, "run_times": {"this_property": ["Our DFT code, r²SCAN+rVV10 single point with density of states (80 atoms, 45 k-points, 275-point k-mesh for the density of states): 1.8 min on 16 vCPUs (AMD EPYC)."]}}